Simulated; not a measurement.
{"formula": "SrAl2O4", "space_group": "Ama2", "property": "electric field gradients and quadrupole couplings", "method": {"name": "r²SCAN", "program": "dft", "known_error": "In our tests on 74 crystals, 83 quadrupole couplings of various elements lay typically 10% from the measured ones, and within 25% four times in five, though small ones can be far off."}, "notes": ["The gradients are for atoms at rest. Vzz is the tensor's principal value of largest size. A coupling is the size of eQVzz/h, for the isotope's tabulated quadrupole moment Q (Stone, IAEA, INDC(NDS)-0833, 2021). A site's number counts its element's sites in the structure's order.", "The remaining notes are on the crystal's structure and ground state.", "The gap in r²SCAN is typically 20 to 30% too narrow, by our tests."], "caution": "The crystal's structure or ground state is in some doubt; see the notes after the results.", "structure": {"cell": {"a": 8.49, "b": 8.859, "c": 5.127}, "sites": [["Sr", "4b", 0.25, 0.0043, 0], ["Al", "8c", 0.054, 0.1744, 0.4664], ["O", "4a", 0, 0, 0.3334], ["O", "4b", 0.25, 0.2033, 0.3744], ["O", "8c", 0.0449, 0.1774, 0.8085]], "relaxed_in": "r²SCAN", "starting_structure": "a calculated one from the Open Quantum Materials Database"}, "values": {"sites": {"Sr": {"Vzz_1e21_V_per_m2": 6.18, "asymmetry": 0.22, "isotope": "87Sr", "quadrupole_coupling_size_MHz": 45.6, "highest_NQR_line_MHz": 7.57}, "Al": {"Vzz_1e21_V_per_m2": 0.69, "asymmetry": 0.53, "Vzz_axis": "at 18° to its shortest bond (to O)", "isotope": "27Al", "quadrupole_coupling_size_MHz": 2.43, "highest_NQR_line_MHz": 0.695}, "O1": {"Vzz_1e21_V_per_m2": 2.16, "asymmetry": 0.16, "isotope": "17O", "quadrupole_coupling_size_MHz": 1.33, "highest_NQR_line_MHz": 0.398}, "O2": {"Vzz_1e21_V_per_m2": 2.12, "asymmetry": 0.43, "isotope": "17O", "quadrupole_coupling_size_MHz": 1.31, "highest_NQR_line_MHz": 0.381}, "O3": {"Vzz_1e21_V_per_m2": 2.82, "asymmetry": 0.61, "isotope": "17O", "quadrupole_coupling_size_MHz": 1.74, "highest_NQR_line_MHz": 0.492}}}, "ground_state": {"method": "r²SCAN", "program": "dft", "energy_above_hull_meV_per_atom": 15, "magnetic_order": "none"}, "notes_on_the_results": {"notes": ["By Löwdin's projections, Al's p orbital along the axis of Vzz holds 0.40 electrons, and the two across it 0.42 each on average. These counts move charge from anions to cations, so they compare only between sites with like neighbours, and to about 0.03 electron. In our tests an imbalance of under 0.2 electron followed the gradient poorly.", "The remaining notes are on the crystal's structure and ground state.", "The crystal lies 15 meV per atom above another structure of this formula, a measured one (COD 2002284) in space group P2_1."]}, "run_times": {"this_property": ["r²SCAN single point with electric field gradients (14 atoms, 180 k-points): 12 s on 4 vCPUs (AMD EPYC).", "r²SCAN single point (14 atoms, 180 k-points): 15 s on 4 vCPUs (AMD EPYC).", "Together these used 1.8 vCPU-minutes."]}}